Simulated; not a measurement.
{"formula": "Zn3Al2Se6", "space_group": "R3", "property": "Seebeck coefficient against doping and temperature", "of": {"carriers": "electrons"}, "method": {"name": "Boltzmann equation at a constant relaxation time, on HSE06's bands with spin–orbit coupling, as our own script fitted them to its levels and r²SCAN's", "program": "The DFT code and BoltzTraP2 26.3.1", "known_error": "In our only tests with gaps over 1 eV in r²SCAN, on three oxides and TiCoSb, whose gaps reach 2.2 eV, it fell short of all 14 measured coefficients, typically by a third."}, "notes": ["BoltzTraP2 interpolated the bands from 150 k-points that symmetry leaves distinct, and misses further points near the edges by about 1 meV.", "Each mass is that of one parabolic band with as many electrons and the same conductivity or Seebeck coefficient.", "The values without an axis are for grains of all orientations side by side.", "While one sign of carrier conducts, the coefficient depends on how the relaxation time changes with energy, and not on its length. The second set of values has scattering in proportion to the density of states, which in doped crystals missed measurements by more, nearly always falling short, and sometimes had the wrong sign.", "Doping only moves the Fermi level in the static crystal's bands, which is crude at 10²¹ per cm³. Phonon drag and polarons are left out, and whether the crystal can be so doped or so heated isn't calculated.", "The remaining notes are on the crystal's structure and ground state.", "The gap in r²SCAN is typically 20 to 30% too narrow, by our tests."], "caution": "Some of these results are doubtful; see the notes after them.", "values": {"net_doping_per_cm3": [1e+18, 1e+19, 1e+20, 1e+21], "seebeck_coefficient_microvolt_per_K": {"300 K": [-272, -105, -27, null], "600 K": [-362, -176, -56, null], "900 K": [-418, -228, -92, null]}, "seebeck_coefficient_with_scattering_by_density_of_states_microvolt_per_K": {"300 K": [-223, -71, -10, null], "600 K": [-309, -129, -19, null], "900 K": [-360, -172, -30, null]}, "seebeck_coefficient_by_axis_microvolt_per_K": {"a": {"300 K": [-272, -105, -26, null], "600 K": [-361, -176, -55, null], "900 K": [-417, -227, -91, null]}, "c": {"300 K": [-272, -106, -28, null], "600 K": [-362, -178, -58, null], "900 K": [-420, -230, -94, null]}}, "conductivity_over_relaxation_time_1e18_per_ohm_m_s": {"300 K": [0.16, 1.5, 12, null], "600 K": [0.15, 1.4, 12, null], "900 K": [0.14, 1.4, 11, null]}, "conductivity_over_relaxation_time_by_axis_1e18_per_ohm_m_s": {"a": {"300 K": [0.15, 1.4, 11, null], "600 K": [0.14, 1.4, 11, null], "900 K": [0.13, 1.3, 10, null]}, "c": {"300 K": [0.17, 1.6, 13, null], "600 K": [0.16, 1.6, 13, null], "900 K": [0.15, 1.5, 13, null]}}, "fermi_level_above_the_conduction_band_bottom_eV": {"300 K": [-0.01, 0.09, 0.38, null], "600 K": [-0.08, 0.06, 0.38, null], "900 K": [-0.18, 0.02, 0.35, null]}, "conductivity_mass_in_electron_masses": {"300 K": [0.18, 0.19, 0.24, null], "600 K": [0.19, 0.2, 0.24, null], "900 K": [0.2, 0.21, 0.25, null]}, "seebeck_mass_in_electron_masses": {"300 K": [0.17, 0.18, 0.19, null], "600 K": [0.18, 0.18, 0.2, null], "900 K": [0.19, 0.19, 0.23, null]}, "highest_power_factor_over_relaxation_time_1e10_W_per_m_K2_s": {"300 K": 1.7, "600 K": 4.6, "900 K": 14}, "doping_at_that_power_factor_per_cm3": {"300 K": 7e+18, "600 K": 2e+19, "900 K": 2e+20}, "seebeck_coefficient_at_that_power_factor_microvolt_per_K": {"300 K": -131, "600 K": -137, "900 K": -86}, "with_a_coefficient_of_at_least_100_microvolt_per_K": {"highest_power_factor_over_relaxation_time_1e10_W_per_m_K2_s": {"900 K": 9.0}, "doping_at_that_power_factor_per_cm3": {"900 K": 8e+19}, "seebeck_coefficient_at_that_power_factor_microvolt_per_K": {"900 K": -101}}, "gap_of_these_bands_eV": 2.76}, "structure": {"cell": {"a": 6.871, "c": 19.322}, "sites": [["Zn", "9b", 0.0058, 0.3153, 0], ["Al", "3a", 0, 0, 0.1646], ["Al", "3a", 0, 0, 0.501], ["Se", "3a", 0, 0, 0.29], ["Se", "3a", 0, 0, 0.6267], ["Se", "3a", 0, 0, 0.9476], ["Se", "9b", 0.0031, 0.3348, 0.1273]], "relaxed_in": "r²SCAN", "starting_structure": "a calculated one, made by putting other elements into a structure from the Materials Project or the Crystallography Open Database and relaxing it with the learned potential PET-OMat"}, "ground_state": {"method": "r²SCAN", "program": "dft", "energy_above_hull_meV_per_atom": 21, "magnetic_order": "none"}, "notes_on_the_results": {"notes": ["The bands are r²SCAN's, corrected by a fit to HSE06's own levels at 34 k-points. Near the edges the fit misses a point that is left out of it by about 2 meV, on average.", "The bands have a gap of 2.76 eV, against a gap of 2.31 eV in r²SCAN with spin–orbit coupling.", "Within 0.3 eV of their bottom, the conduction bands have minima at Γ (one valley).", "A null Seebeck coefficient at one doping is where the Fermi level would lie over 0.5 eV beyond the gap, which wasn't calculated.", "The highest power factor is sought among the dopings of 10¹⁷ to 10²¹ per cm³ that give the coefficient the carriers' own sign, and leave the Fermi level within 0.5 eV of the gap. At 900 K it is still rising at one of those limits. At 900 K its coefficient is under 100 μV/K in size, so the carriers' own conduction of heat would leave a poor thermoelectric."]}, "run_times": {"this_property": ["r²SCAN+SOC single point with band energies, 5 runs (11 atoms, 50 k-points): from 12 s (bands at 4 k-points) to 47 s (bands at 97 k-points) on 16 vCPUs, summing to 2.3 min.", "Gaussian-process model of a hybrid's correction to the bands, 3 runs: 1 to 2 s each on 4 vCPUs (Intel Xeon), summing to 5 s.", "HSE06+SOC single point with band energies, 2 runs (11 atoms, 16 k-points, light settings): 4.2 min (bands at 12 k-points) and 7.5 min (bands at 18 k-points) on 16 vCPUs.", "BoltzTraP2, band interpolation and Boltzmann transport (11 atoms, 14 bands, 150 irreducible k-points): 6 s on 4 vCPUs (Intel Xeon).", "BoltzTraP2, band interpolation and search for valleys (11 atoms, 14 bands, 150 irreducible k-points): 3 s on 4 vCPUs (Intel Xeon).", "Together these used 3.7 vCPU-hours."]}}